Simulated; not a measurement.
{"formula": "Mo2FeNi3", "space_group": "P6_3/mmc", "property": "electric field gradients and quadrupole couplings", "method": {"name": "r²SCAN", "program": "our DFT code", "known_error": "In our tests on 74 crystals, none a known magnet or with a U, 83 quadrupole couplings lay typically 10% from the measured ones, but small ones can be far off, and in four salts with nearly degenerate d orbitals Fe's Mössbauer splittings were mostly 1.6 to 3 times too large."}, "notes": ["The gradients are for atoms at rest. Vzz is the tensor's principal value of largest size. A coupling is the size of eQVzz/h, for the isotope's tabulated quadrupole moment Q (Stone, IAEA, INDC(NDS)-0833, 2021).", "The gradient at Ni is less sure than the known error says. In our repeats of gradients over 0.3 × 10²¹ V/m² that passed our other checks, our DFT code's and VASP's sizes differed by over a quarter at 17 of 48 sites of Ni and 12 of 44 of Ir, against 4% of all others.", "The gradients are those of the magnetic state, whose order, uneven filling of the orbitals or slight distortion can give a site a gradient or an asymmetry that the structure's symmetry forbids. Where it makes a site's atoms differ, the largest is given. An NQR line leaves out the hyperfine field of that order, which would split it.", "The remaining notes are on the crystal's structure and ground state.", "r²SCAN puts the magnetic metals Cr, Fe and Co too low in energy beside many of their compounds, so one that has been made can seem unstable, most of all where that element is among its competing phases.", "r²SCAN can give a metal moments that are too large, or that the real one lacks, and can choose the wrong order."], "caution": "Some of these results are doubtful; see the notes after them.", "structure": {"cell": {"a": 4.773, "c": 7.511}, "sites": [["Mo", "4f", "1/3", "2/3", 0.0693], ["Fe", "2a", 0, 0, 0], ["Ni", "6h", 0.8286, 0.6572, 0.25]], "relaxed_in": "r²SCAN", "starting_structure": "a calculated one from the Alexandria database"}, "values": {"sites": {"Mo": {"Vzz_1e21_V_per_m2": -3.68, "asymmetry": 0.0, "Vzz_axis": "along c (towards a neighbouring Mo)", "isotope": "95Mo", "quadrupole_coupling_size_MHz": 1.96, "highest_NQR_line_MHz": 0.588}, "Fe": {"Vzz_1e21_V_per_m2": -1.88, "asymmetry": 0.0}, "Ni": {"Vzz_1e21_V_per_m2": 0.79, "asymmetry": 0.95, "isotope": "61Ni", "quadrupole_coupling_size_MHz": 3.11, "highest_NQR_line_MHz": 1.77}}}, "ground_state": {"method": "r²SCAN", "program": "our DFT code", "energy_above_hull_meV_per_atom": 84, "magnetic_order": "ferromagnetic"}, "notes_on_the_results": {"notes": ["By Löwdin's projections, Mo's d orbitals hold 5.43 electrons, and dxy + dx²−y² − (dxz + dyz)/2 − dz² is −0.11, with z along the axis of Vzz. These counts move charge from anions to cations, so they compare only between sites with like neighbours, and to about 0.03 electron. A positive imbalance makes Vzz more positive, but uneven p orbitals, which aren't counted, often outweigh it.", "At Fe and Ni, a coarser mesh of k-points may change the gradient by up to a quarter, or by 0.04 × 10²¹ V/m² where it is small.", "Where the asymmetry is near 1, Vzz's sign and axis say little."]}, "run_times": {"this_property": ["Our DFT code, r²SCAN single point with electric field gradients, 2 runs (12 atoms, spin-polarised): 25 s (1,521 k-points) and 25 s (847 k-points) on 16 vCPUs (AMD EPYC).", "Our DFT code, r²SCAN single point (12 atoms, 847 k-points, spin-polarised): 33 s on 16 vCPUs (AMD EPYC).", "Together these used 22 vCPU-minutes."]}}